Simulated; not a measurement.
{"formula": "PtS2", "space_group": "R-3m", "property": "point defect", "of": {"defect": "P on S's site"}, "method": {"name": "HSE06 supercell at one k-point, with the atoms held where r²SCAN+rVV10 left them after a search in PBEsol, and corrected for its size", "program": "VASP 6.6.1, with our DFT code for the band gap and the permittivities, our DFT code for the step to the valence-band top, and pydefect 0.10.1 for the correction", "known_error": "Only two deep acceptors' levels were checked, which were 0.06 and 0.13 eV deeper than measured. Any check of this hybrid's levels against measurement, here or in the notes, used r²SCAN's step from the supercell's highest filled level to the valence-band top. None was repeated with the hybrid's own step, which is used here. That step is calculated in our DFT code, and is taken to be the same in VASP."}, "notes": ["Charges from +1 to −1 were calculated, in a supercell of 48 atoms whose images lie 10.2 Å apart. There, at one mean-value k-point, away from Γ, VASP relaxed seven defect structures with PBEsol, and then, with r²SCAN+rVV10, the best at each charge that the defect held. A relaxation stops, often at its first step in the second functional, once it is predicted to gain under 4 meV more in the first or 8 meV in the second, and that gain is counted. One that runs out of steps may have up to 50 meV left. The size correction (after Kumagai and Oba) uses a static permittivity of 4.1 to 13.3 by axis.", "Only the nearest neighbours are listed, so longer bonds may be left out.", "The remaining notes are on the crystal's structure and ground state.", "The gap in r²SCAN+rVV10 is typically 20 to 30% too narrow, by our tests."], "values": {"host_band_gap_eV": 2.07, "stable_charges": [1, 0, -1], "transition_levels": [{"charges": "+1/0", "above_valence_band_eV": null, "below_conduction_band_eV": null}, {"charges": "0/-1", "above_valence_band_eV": 0.92, "below_conduction_band_eV": 1.15}]}, "structure": {"cell": {"a": 3.523, "c": 18.561}, "sites": [["Pt", "3a", 0, 0, 0], ["S", "6c", 0, 0, 0.4005]], "relaxed_in": "r²SCAN+rVV10", "starting_structure": "a calculated one from the Alexandria database"}, "ground_state": {"method": "r²SCAN+rVV10", "program": "our DFT code", "energy_above_hull_meV_per_atom": 38, "magnetic_order": "none"}, "notes_on_the_results": {"notes": ["VASP then ran HSE06 on three of the defect's structures and on the perfect cell, with the atoms held. Those are the states that were stable in r²SCAN or might become so, and the hybrid hasn't tested any other charge. The valence-band top is the perfect cell's highest level, moved by HSE06's own step from its k-point to the true top, and the gap of 2.1 eV is HSE06's by our DFT code. These values leave out spin–orbit coupling, which widens the ground state's gap by 0.03 eV. The step from the perfect cell's highest filled level to the valence-band top is 0.16 eV, by two HSE06 runs in our DFT code on r²SCAN+rVV10's structures: the perfect supercell at its one k-point, and the crystal's own cell on a k-mesh. Having only one k-point shifts that level, usually downwards through the exact exchange, and counting the step from it cancels that error.", "As the Fermi level rises through the gap, the defect's charge goes from +1 to 0, then −1. (0/−1) lies 0.92 eV above the valence-band top and 1.15 eV below the conduction-band bottom.", "At a charge of −1, it has 3 Pt at 2.39 Å, where S had 3 Pt at 2.39 Å. At a charge of 0, with one unpaired electron and 34% of the atoms' spin on one P, it has 3 Pt at 2.33 Å, where S had 3 Pt at 2.39 Å. At a charge of +1, it has 3 Pt at 2.29 Å, where S had 3 Pt at 2.39 Å.", "With two or more holes, this defect may have a lower structure than the search found, since the atoms around it can then bond or move in more ways than were tried. So the values that this is likeliest to change aren't given, and the others are for the structures that were found.", "The remaining notes are on the crystal's structure and ground state.", "The crystal lies 38 meV per atom above another structure of this formula, a measured one (COD 1541044) in space group P-3m1."]}, "run_times": {"this_property": ["Our DFT code, r²SCAN single point, 2 runs (3 atoms): 3 s (196 k-points) and 5 s (578 k-points) on 4 vCPUs (AMD EPYC).", "Our DFT code, r²SCAN single point with band energies, 3 runs (3 atoms, 196 k-points): from 3 s (bands at 100 k-points) to 5 s (bands at 70 k-points) on 4 vCPUs (AMD EPYC), summing to 11 s.", "Our DFT code, HSE06 single point with band energies (3 atoms, 196 k-points, bands at 6 k-points): 31 s on 16 vCPUs (AMD EPYC).", "Our DFT code, r²SCAN single point with band energies (3 atoms, 256 k-points, bands at 4 k-points): 5 s on 4 vCPUs (AMD EPYC).", "Our DFT code, r²SCAN DFPT Γ-point phonons, permittivity and Born charges with their ground state (3 atoms, 256 k-points, further k-points of its own for the field's response): 29 s on 4 vCPUs (AMD EPYC).", "pydefect, finite-size charge corrections, 14 runs: 2 to 4 s each on 4 vCPUs, summing to 34 s.", "Our DFT code, HSE06 single point of the perfect supercell for the step to the valence-band top (48 atoms, 1 k-point): 16 s on 16 vCPUs (Intel Xeon).", "Our DFT code, HSE06 single point with band edges for the step to the valence-band top (3 atoms, 256 k-points): 8 s on 16 vCPUs (Intel Xeon).", "Its runs, timed or not, include those on the perfect crystal, and the semilocal search for the defect's structures."]}}